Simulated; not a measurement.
{"formula": "Ag3PSe4", "space_group": "I-42m", "property": "phonon spectrum", "method": {"name": "harmonic phonons by finite displacements in r²SCAN+rVV10", "program": "Our DFT code for the forces and phonopy 4.13 for the interpolation, with our own scripts for the force constants and sums", "known_error": "In our tests of r²SCAN, 11 of 136 crystals with a measured structure had an imaginary mode, and in 7 crystals whose lowest mode was at 20i to 73i cm⁻¹, VASP's lay within 9 cm⁻¹ of it."}, "notes": ["The force constants are from frozen waves at 4 distinct wavevectors, on a superlattice that is at least 11 Å across.", "The LO–TO splitting is from Born charges and ε∞ found by perturbation theory in our DFT code with r²SCAN.", "The optical frequencies at Γ are without the shift of the longitudinal modes.", "The zone's boundary is listed only where a wave doubles the cell.", "The dispersion's lines are in the reciprocal axes of the conventional cell, and run from Γ up to the wave that doubles the primitive cell. A point with * is interpolated, which is least sure for the lowest branches, and can make a real mode imaginary. At ζ = 0 the longitudinal modes have their shift for that direction.", "A negative frequency is an imaginary one.", "Wavevectors q are in the reciprocal axes of the conventional cell.", "The remaining notes are on the crystal's structure and ground state.", "r²SCAN+rVV10 puts Cu's and Ag's filled d levels too high, so such a compound's gap is typically 0.6 to 1.1 eV too narrow, and can close."], "caution": "Some of these results are doubtful; see the notes after them.", "values": {"has_imaginary_modes": true, "most_imaginary_frequency_cm-1": -26, "most_imaginary_at": "Γ", "highest_frequency_cm-1": 403, "optical_frequencies_at_gamma_cm-1": [-26, -26, 34, 58, 62, 62, 111, 111, 126, 150, 153, 153, 153, 162, 178, 178, 192, 217, 375, 375, 381], "highest_longitudinal_frequency_at_gamma_cm-1": 393, "frequencies_at_zone_boundary_cm-1": {"q = (0, 0, 1)": [-11, -8, -8, 22, 22, 47, 63, 63, 87, 109, 122, 122, 149, 149, 154, 160, 173, 174, 174, 176, 217, 388, 388, 392], "q = (1/2, 0, 1/2)": [-9, 12, 22, 31, 36, 57, 61, 63, 89, 94, 107, 124, 143, 144, 160, 160, 167, 174, 182, 184, 216, 377, 386, 394], "q = (1/2, 1/2, 0)": [11, 24, 25, 32, 32, 43, 48, 60, 88, 115, 123, 129, 138, 146, 152, 154, 166, 171, 181, 186, 218, 386, 395, 403]}, "dispersion_cm-1": {"(ζ, 0, 0)": {"ζ = 0": [-26, -26, 0, 0, 0, 34, 57, 62, 63, 111, 120, 126, 150, 153, 153, 153, 162, 177, 178, 192, 217, 375, 381, 389], "ζ = 1/4*": [-22, -10, 16, 22, 32, 46, 57, 63, 64, 104, 115, 128, 145, 146, 152, 159, 168, 178, 179, 189, 217, 379, 380, 390], "ζ = 1/2*": [-12, 20, 27, 29, 32, 55, 58, 69, 84, 93, 108, 127, 143, 144, 157, 160, 168, 178, 181, 182, 217, 379, 386, 392], "ζ = 3/4*": [-10, 19, 21, 23, 28, 49, 61, 65, 87, 106, 118, 120, 145, 146, 161, 162, 166, 174, 177, 181, 216, 385, 389, 391], "ζ = 1": [-11, -8, -8, 22, 22, 47, 63, 63, 87, 109, 122, 122, 149, 149, 154, 160, 173, 174, 174, 176, 217, 388, 388, 392]}, "(ζ, ζ, 0)": {"ζ = 0": [-26, -26, 0, 0, 0, 34, 57, 62, 63, 111, 120, 126, 150, 153, 153, 153, 162, 177, 178, 192, 217, 375, 381, 389], "ζ = 1/8*": [-25, -19, 15, 18, 33, 34, 59, 59, 65, 112, 113, 127, 147, 151, 152, 154, 167, 176, 180, 191, 217, 379, 381, 388], "ζ = 1/4*": [-18, 17, 23, 29, 35, 50, 51, 65, 74, 98, 117, 128, 142, 150, 152, 153, 171, 174, 182, 187, 217, 382, 387, 389], "ζ = 3/8*": [12, 21, 25, 33, 34, 45, 50, 62, 85, 106, 121, 129, 139, 147, 152, 154, 169, 172, 183, 185, 218, 386, 390, 399], "ζ = 1/2": [11, 24, 25, 32, 32, 43, 48, 60, 88, 115, 123, 129, 138, 146, 152, 154, 166, 171, 181, 186, 218, 386, 395, 403]}, "(0, 0, ζ)": {"ζ = 0": [-26, -26, 0, 0, 0, 34, 58, 62, 62, 111, 111, 132, 150, 153, 153, 153, 162, 177, 177, 192, 217, 375, 375, 393], "ζ = 1/4*": [-25, -25, 9, 9, 25, 30, 58, 62, 62, 113, 113, 130, 153, 153, 153, 154, 161, 177, 177, 191, 217, 377, 377, 393], "ζ = 1/2*": [-20, -20, 16, 16, 22, 43, 62, 62, 63, 116, 116, 123, 151, 151, 155, 158, 160, 176, 176, 188, 217, 382, 382, 392], "ζ = 3/4*": [-13, -13, 8, 21, 21, 47, 63, 63, 78, 115, 120, 120, 150, 150, 155, 160, 166, 175, 175, 182, 217, 386, 386, 392], "ζ = 1": [-11, -8, -8, 22, 22, 47, 63, 63, 87, 109, 122, 122, 149, 149, 154, 160, 173, 174, 174, 176, 217, 388, 388, 392]}}, "density_of_states": {"bin_width_cm-1": 25, "percent_of_modes": [10, 10, 11, 5, 9, 11, 16, 9, 4, 0, 0, 0, 0, 0, 0, 12, 0], "percent_imaginary": 3.3}, "mean_frequency_cm-1": null, "zero_point_energy_meV_per_atom": null, "vibrational_entropy_J_per_K_mol_atoms": null, "isochoric_heat_capacity_J_per_K_mol_atoms": null}, "structure": {"cell": {"a": 5.931, "c": 11.221}, "sites": [["Ag", "2a", 0, 0, 0], ["Ag", "4d", 0, 0.5, 0.25], ["P", "2b", 0, 0, 0.5], ["Se", "8i", 0.2183, 0.2183, 0.386]], "relaxed_in": "r²SCAN+rVV10", "starting_structure": "a calculated one from the Open Quantum Materials Database"}, "ground_state": {"method": "r²SCAN+rVV10", "program": "our DFT code", "energy_above_hull_meV_per_atom": 41, "magnetic_order": "none"}, "notes_on_the_results": {"notes": ["There are imaginary modes at 3 of the 4 wavevectors that were calculated. The lowest calculated mode is 26i cm⁻¹ at Γ. It has 68% of its kinetic energy on Ag and 32% on Se, and moves the atoms mostly perpendicular to c. Ag moves furthest. So the crystal would distort at 0 K, unless zero-point motion prevents it. Heat can make such a structure stable, which harmonic phonons can't show.", "The sums over the modes don't count as values, since they need every mode to be real. With every imaginary mode, which is 3.3% of all, taken as a real one of the same size, the sums over the zone give a mean frequency of 141 cm⁻¹, a zero-point energy of 26.3 meV per atom, and at 298 K an entropy of 44.8 and a heat capacity of 23.5 J/(K·mol of atoms). The lowest gap in the spectrum runs from 192 to 216 cm⁻¹.", "The remaining notes are on the crystal's structure and ground state.", "Another structure of this formula, one from the Materials Project in space group Pmn2_1, lies 26 meV per atom below the crystal."]}, "run_times": {"this_property": ["Our DFT code, r²SCAN+rVV10 single point (8 atoms, 256 k-points): 19 s on 4 vCPUs (AMD EPYC).", "Our DFT code, r²SCAN+rVV10 single point, 34 runs: from 15 s (8 atoms, 256 k-points) to 44 s (16 atoms, 128 k-points) on 16 vCPUs, summing to 16 min.", "Our DFT code, r²SCAN DFPT permittivity and Born charges with their ground state (8 atoms, 200 k-points, 600-point k-mesh for the density and further k-points of its own for the field's response): 61 s on 16 vCPUs (AMD EPYC).", "phonopy, phonon spectrum and thermal properties from given force constants (8 atoms): 3 s on 4 vCPUs (AMD EPYC).", "phonopy, phonon density of states from given force constants (8 atoms): 2 s on 4 vCPUs (AMD EPYC).", "phonopy, phonon dispersion from given force constants (8 atoms): 1 s on 4 vCPUs (AMD EPYC).", "Together these used 4.5 vCPU-hours."]}}